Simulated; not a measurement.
{"material": "amorphous Zr₀.₉Hf₀.₁O₁.₇₁N₀.₁₉ on AlGaAs₂", "family": "amorphous insulators on silicon, germanium and other cubic channels", "design": {"channel": "AlGaAs2", "host": "Zr", "guest": "Hf", "share": 0.1, "nitrogen": 0.1}, "what": "one cell of amorphous Zr₀.₉Hf₀.₁O₁.₇₁N₀.₁₉", "formula": "Hf3Zr31N6O59", "method": "Quenched from the melt with the learned potential PET-MAD, which also gave the vibrations, and relaxed with its cell in r²SCAN (our DFT code). The gap with vibrations is from one snapshot, so its difference from the gap at rest is noisy. A gap is at Γ. It passes over one filled level for every 20 anions, and up to as many empty ones that are spread over fewer than ten atoms. The optical permittivity is from r²SCAN in VASP.", "check_against_measurements": {"summary": "This method failed its check, against internal photoemission from one group on 12 channels and photoemission from seven groups on silicon. Between channels, a change in the insulator's conduction edge over the channel's valence edge was 0.68 eV off (root mean square), where 0.5 was allowed and predicting no change gives 0.70. A change of insulator was 0.69 eV off for electrons, against 0.64, and 0.87 for holes, against 0.92. Without silica, both were about twice as far off as predicting no change. Against internal photoemission, the conduction edges of insulators other than silica lay 0.5 eV too low on silicon, on average, and 0.5 eV too high on germanium. Barriers for holes were 0.7 eV too high on average, and Al₂O₃'s and HfO₂'s on silicon 0.9 to 2.3 eV too high. Nine of the alloy channels weren't compared, SiGe among them. The channel's gap, which the barrier for electrons subtracts, is unchecked, as are the density, the permittivity and the bonds.", "properties": {}}, "caveats": ["By our own rule, a cell is partly crystallised if its cations' strongest Bragg peak is over half a perfect crystal's. Glassy ones have 0.15 to 0.4 of it, and some lie between.", "The hybrid's gaps of these glasses can miss those of real films by about 2 eV either way. Silica's is 9.9 eV against a measured 8.9 (Afanas'ev and Stesmans, 2000)."], "quench_ps": 13.8, "partly_crystallised": false, "density_g_cm3": 5.512, "optical_permittivity_zz": 4.747, "gap_ev": {"r2scan": 3.543, "hse06": 4.43, "dielectric_dependent_pbe0": 4.858, "dielectric_dependent_pbe0_with_vibrations": 4.826}, "cations": {"Hf": {"anions_around": 5.667, "median_bond_angstrom": 2.098}, "Zr": {"anions_around": 6.452, "median_bond_angstrom": 2.144}}, "largest_force_left_ev_angstrom": 0.033, "structure_from_learned_potential": {"lattice_angstrom": [[10.983, 0.0, 0.0], [0.0, 10.983, 0.0], [0.0, 0.0, 10.983]], "sites_fractional": [["O", 0.9827, 0.686, 0.8707], ["Zr", 0.363, 0.6041, 0.2067], ["Zr", 0.0251, 0.8497, 0.5264], ["Zr", 0.4884, 0.128, 0.3231], ["O", 0.5155, 0.6959, 0.1386], ["O", 0.2543, 0.465, 0.3753], ["O", 0.2056, 0.517, 0.6321], ["Zr", 0.0497, 0.5516, 0.7411], ["Zr", 0.3053, 0.434, 0.9786], ["Zr", 0.2877, 0.8584, 0.3773], ["O", 0.3654, 0.2414, 0.7056], ["O", 0.8727, 0.9565, 0.8288], ["Zr", 0.9636, 0.2941, 0.5182], ["Zr", 0.704, 0.3827, 0.3596], ["O", 0.5669, 0.9443, 0.1244], ["O", 0.7018, 0.5355, 0.0776], ["O", 0.1817, 0.0827, 0.7686], ["O", 0.3998, 0.0006, 0.777], ["Zr", 0.8763, 0.6152, 0.0286], ["N", 0.4545, 0.479, 0.5972], ["Zr", 0.6105, 0.342, 0.0716], ["Hf", 0.7813, 0.1004, 0.9286], ["O", 0.8388, 0.5788, 0.6926], ["O", 0.2928, 0.9799, 0.5453], ["N", 0.8025, 0.7516, 0.1661], ["O", 0.2165, 0.7746, 0.5429], ["O", 0.7939, 0.5441, 0.3357], ["O", 0.1068, 0.8898, 0.3584], ["O", 0.293, 0.7914, 0.1866], ["Zr", 0.7924, 0.4011, 0.7488], ["N", 0.3545, 0.2194, 0.425], ["O", 0.4757, 0.4778, 0.0627], ["Zr", 0.5663, 0.6172, 0.9545], ["O", 0.6358, 0.0208, 0.8664], ["O", 0.0306, 0.7305, 0.0866], ["O", 0.5041, 0.7907, 0.9146], ["O", 0.394, 0.9789, 0.2983], ["Zr", 0.4073, 0.883, 0.0639], ["O", 0.0253, 0.4633, 0.4697], ["O", 0.6606, 0.0331, 0.3726], ["N", 0.546, 0.4866, 0.311], ["O", 0.421, 0.7841, 0.6769], ["Zr", 0.9935, 0.0752, 0.7262], ["O", 0.7938, 0.4125, 0.5358], ["O", 0.2477, 0.8706, 0.9249], ["O", 0.8203, 0.2131, 0.4177], ["Zr", 0.0196, 0.3345, 0.9692], ["O", 0.361, 0.054, 0.0307], ["O", 0.9476, 0.1845, 0.8729], ["Hf", 0.3564, 0.6141, 0.685], ["O", 0.7547, 0.3048, 0.2023], ["N", 0.0543, 0.6328, 0.3244], ["Zr", 0.1663, 0.7159, 0.9587], ["O", 0.6415, 0.7944, 0.3549], ["O", 0.2079, 0.6988, 0.7758], ["O", 0.6437, 0.2832, 0.6911], ["O", 0.5191, 0.2301, 0.18], ["O", 0.4092, 0.5325, 0.8373], ["O", 0.8769, 0.9693, 0.5681], ["Zr", 0.9756, 0.7895, 0.2499], ["O", 0.2388, 0.4536, 0.1521], ["O", 0.8692, 0.7735, 0.4337], ["O", 0.0659, 0.9012, 0.6986], ["O", 0.3098, 0.6302, 0.0242], ["O", 0.3379, 0.6772, 0.3811], ["Zr", 0.891, 0.1648, 0.2384], ["Zr", 0.6981, 0.1649, 0.5579], ["Zr", 0.4209, 0.4, 0.4339], ["Zr", 0.3242, 0.1461, 0.8838], ["O", 0.6971, 0.7965, 0.662], ["Zr", 0.8837, 0.5859, 0.4988], ["Zr", 0.6601, 0.6421, 0.2481], ["O", 0.7137, 0.2702, 0.9383], ["Zr", 0.0835, 0.4469, 0.2649], ["O", 0.4402, 0.2984, 0.923], ["Zr", 0.7208, 0.8867, 0.4988], ["O", 0.0805, 0.1595, 0.5663], ["Zr", 0.5527, 0.9034, 0.7617], ["O", 0.0194, 0.2824, 0.332], ["O", 0.8897, 0.4585, 0.8993], ["Zr", 0.717, 0.9227, 0.2107], ["N", 0.0144, 0.679, 0.5967], ["O", 0.987, 0.383, 0.697], ["O", 0.9806, 0.4742, 0.1124], ["O", 0.6359, 0.483, 0.8319], ["O", 0.1394, 0.4999, 0.9048], ["O", 0.1994, 0.277, 0.9476], ["Zr", 0.2564, 0.8856, 0.7229], ["O", 0.5831, 0.2669, 0.4469], ["O", 0.7811, 0.0706, 0.1026], ["O", 0.8966, 0.9771, 0.2742], ["Zr", 0.2694, 0.1539, 0.5739], ["Zr", 0.4954, 0.3726, 0.746], ["Hf", 0.1708, 0.6061, 0.4704], ["O", 0.6136, 0.0095, 0.6045], ["O", 0.9956, 0.2226, 0.1064], ["O", 0.8532, 0.1977, 0.657], ["O", 0.745, 0.7058, 0.9074], ["Zr", 0.847, 0.7748, 0.7764]]}, "structure_after_r2scan": {"lattice_angstrom": [[11.011, 0.155, 0.447], [0.155, 10.785, -0.058], [0.447, -0.058, 11.161]], "sites_fractional": [["O", 0.9771, 0.6964, 0.8668], ["Zr", 0.3272, 0.6119, 0.203], ["Zr", 0.0119, 0.8617, 0.5227], ["Zr", 0.4998, 0.1203, 0.3432], ["O", 0.5035, 0.6918, 0.1483], ["O", 0.2702, 0.4709, 0.3614], ["O", 0.2111, 0.5158, 0.6146], ["Zr", 0.0494, 0.5548, 0.7389], ["Zr", 0.301, 0.4346, 0.9701], ["Zr", 0.287, 0.8665, 0.3725], ["O", 0.3715, 0.2406, 0.7037], ["O", 0.8689, 0.9672, 0.8311], ["Zr", 0.9731, 0.2961, 0.5135], ["Zr", 0.7148, 0.3766, 0.3832], ["O", 0.604, 0.9309, 0.1046], ["O", 0.6983, 0.5382, 0.0834], ["O", 0.1765, 0.0992, 0.7639], ["O", 0.3884, 0.9989, 0.762], ["Zr", 0.8747, 0.6216, 0.0308], ["N", 0.4712, 0.4741, 0.5905], ["Zr", 0.6096, 0.3522, 0.1152], ["Hf", 0.7592, 0.1008, 0.9405], ["O", 0.8429, 0.5791, 0.7098], ["O", 0.306, 0.9842, 0.534], ["N", 0.8085, 0.7376, 0.1802], ["O", 0.2045, 0.7859, 0.5322], ["O", 0.773, 0.5543, 0.3684], ["O", 0.1023, 0.8964, 0.3604], ["O", 0.2862, 0.8072, 0.1889], ["Zr", 0.7991, 0.3907, 0.761], ["N", 0.36, 0.2238, 0.4311], ["O", 0.4703, 0.4732, 0.0593], ["Zr", 0.5661, 0.6123, 0.9603], ["O", 0.6286, 0.0162, 0.8593], ["O", 0.0254, 0.7367, 0.076], ["O", 0.4962, 0.7863, 0.919], ["O", 0.4186, 0.9697, 0.284], ["Zr", 0.4331, 0.89, 0.089], ["O", 0.0169, 0.4782, 0.4524], ["O", 0.6737, 0.0253, 0.373], ["N", 0.5629, 0.4591, 0.3026], ["O", 0.4188, 0.7782, 0.6711], ["Zr", 0.9958, 0.0925, 0.7367], ["O", 0.7989, 0.4091, 0.5539], ["O", 0.2089, 0.8871, 0.8944], ["O", 0.8329, 0.2092, 0.424], ["Zr", 0.0157, 0.3387, 0.9739], ["O", 0.369, 0.0396, 0.0158], ["O", 0.922, 0.2021, 0.8809], ["Hf", 0.3599, 0.6063, 0.6775], ["O", 0.767, 0.3052, 0.2195], ["N", 0.1042, 0.6364, 0.2927], ["Zr", 0.1605, 0.7238, 0.9428], ["O", 0.6321, 0.7913, 0.358], ["O", 0.201, 0.6968, 0.7599], ["O", 0.655, 0.2649, 0.709], ["O", 0.5259, 0.2128, 0.1971], ["O", 0.4035, 0.5291, 0.8285], ["O", 0.8491, 0.9786, 0.5535], ["Zr", 0.9876, 0.7847, 0.2481], ["O", 0.2345, 0.44, 0.1444], ["O", 0.8726, 0.7711, 0.4292], ["O", 0.0576, 0.9178, 0.6843], ["O", 0.2932, 0.6346, 0.0232], ["O", 0.3446, 0.685, 0.3774], ["Zr", 0.9004, 0.1617, 0.2381], ["Zr", 0.7152, 0.1467, 0.5677], ["Zr", 0.4248, 0.4016, 0.4305], ["Zr", 0.3208, 0.1426, 0.8796], ["O", 0.6989, 0.7887, 0.6668], ["Zr", 0.8689, 0.5891, 0.5217], ["Zr", 0.6485, 0.6344, 0.2539], ["O", 0.6937, 0.2738, 0.9658], ["Zr", 0.0828, 0.4458, 0.2547], ["O", 0.4262, 0.2938, 0.911], ["Zr", 0.707, 0.8731, 0.4988], ["O", 0.0872, 0.1603, 0.5637], ["Zr", 0.5408, 0.8993, 0.7652], ["O", 0.0284, 0.2786, 0.33], ["O", 0.8895, 0.4607, 0.9022], ["Zr", 0.7306, 0.9179, 0.2147], ["N", 0.009, 0.6827, 0.5909], ["O", 0.9971, 0.3858, 0.6873], ["O", 0.9742, 0.4776, 0.1157], ["O", 0.6366, 0.4839, 0.8275], ["O", 0.136, 0.5034, 0.8975], ["O", 0.193, 0.2779, 0.9427], ["Zr", 0.2468, 0.8852, 0.7088], ["O", 0.5944, 0.254, 0.4648], ["O", 0.7899, 0.0736, 0.1081], ["O", 0.9102, 0.9678, 0.2552], ["Zr", 0.2732, 0.1575, 0.5816], ["Zr", 0.5015, 0.3651, 0.7428], ["Hf", 0.1711, 0.6107, 0.4639], ["O", 0.601, 0.002, 0.6019], ["O", 0.0072, 0.2222, 0.1073], ["O", 0.8654, 0.201, 0.6573], ["O", 0.7395, 0.7123, 0.9216], ["Zr", 0.8376, 0.7816, 0.7864]]}, "run_times": ["r²SCAN and HSE06 on the channel's crystal in our DFT code (8 atoms): 41 s on 16 vCPUs (AMD EPYC).", "melt, quench and vibrations of the glass with PET-MAD, 6 runs (99 atoms): 1,771 to 2,598 s each on 4 vCPUs (AMD EPYC).", "r²SCAN relaxation of the glass in our DFT code, 6 runs (99 atoms): 144 to 706 s each on 16 vCPUs (AMD EPYC, Intel Xeon).", "levels of the glass in our DFT code, once with HSE06 and twice with dielectric-dependent PBE0, 6 runs (99 atoms): 232 to 446 s each on 16 vCPUs (AMD EPYC, Intel Xeon).", "melt and quench of the insulator on the channel with PET-MAD, 10 runs (227 atoms): 997 to 1,255 s each on 16 vCPUs (AMD EPYC).", "r²SCAN relaxation of the stack in our DFT code, 10 runs (227 atoms): 171 to 513 s each on 16 vCPUs (AMD EPYC, Intel Xeon)."]}